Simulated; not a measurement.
{"series": "The ions of HfCl₄₋ₙBrₙ, in the gas", "what_changes": "the number of Cl ligands that Br replaces, n", "about": "These values are gathered from the members' own records, and the series may have further members that aren't given here. A pair of members is compared in the methods that have both. The methods disagree on it if two put it in opposite orders, each by more than any stated margin, and it's otherwise too close to tell if one is within that margin. Signs are counted likewise. A percentage is null where the mean size is within the margin. Agreement between methods doesn't show that they're right.", "quantities": [{"quantity": "the vertical ionisation energy, in eV", "methods_and_checks": ["Single points in PySCF, in a triple-zeta basis with diffuse functions (quadruple zeta for CCSD(T)), on ωB97X-D3(BJ) structures, with a shared spin–orbit shift and, unless the value is vertical, zero-point energy. A member may never have been made. The check that follows covers only the members that are marked as within it. On 24 measured vertical ionisation energies of transition metals' compounds (d⁰ and d¹⁰ halides and oxides, metallocenes and two carbonyls), ωB97M-V is off by a mean of 0.22 eV (2.3%), which passes the limit of 5% that was set beforehand, as do its trends."], "members": [{"member": "HfCl4", "ωB97M-V": 11.99, "PBE0-D3(BJ)": 11.47, "r²SCAN-D4": 11.15, "B2GP-PLYP-D3(BJ)": 11.83, "CCSD(T)": 12.06}, {"member": "HfCl3Br", "ωB97M-V": 11.28, "PBE0-D3(BJ)": 11.0, "r²SCAN-D4": 10.76, "B2GP-PLYP-D3(BJ)": 11.28, "CCSD(T)": 11.37}, {"member": "HfCl2Br2", "ωB97M-V": 11.05, "PBE0-D3(BJ)": 10.69, "r²SCAN-D4": 10.5, "B2GP-PLYP-D3(BJ)": 10.94, "CCSD(T)": 11.1}, {"member": "HfClBr3", "ωB97M-V": 10.92, "PBE0-D3(BJ)": 10.5, "r²SCAN-D4": 10.31, "B2GP-PLYP-D3(BJ)": 10.75, "CCSD(T)": 10.95}, {"member": "HfBr4", "ωB97M-V": 10.88, "PBE0-D3(BJ)": 10.39, "r²SCAN-D4": 10.14, "B2GP-PLYP-D3(BJ)": 10.69, "CCSD(T)": 10.89}], "agreement": {"margin": 0.05, "all methods": {"on_each_member's_sign": {"agree": 5, "disagree": 0}, "on_each_pair's_order": {"agree": 9, "disagree": 0, "too_close_to_tell": 1}}, "PBE0-D3(BJ) against ωB97M-V": {"on_each_member's_sign": {"agree": 5, "disagree": 0}, "on_each_pair's_order": {"agree": 9, "disagree": 0, "too_close_to_tell": 1}, "mean_difference": -0.414, "mean_absolute_difference_as_percent_of_the_mean_size": 3.7, "mean_absolute_difference_in_changes_between_members_as_percent_of_their_mean_size": 23.6}, "r²SCAN-D4 against ωB97M-V": {"on_each_member's_sign": {"agree": 5, "disagree": 0}, "on_each_pair's_order": {"agree": 9, "disagree": 0, "too_close_to_tell": 1}, "mean_difference": -0.652, "mean_absolute_difference_as_percent_of_the_mean_size": 5.8, "mean_absolute_difference_in_changes_between_members_as_percent_of_their_mean_size": 32.2}, "B2GP-PLYP-D3(BJ) against ωB97M-V": {"on_each_member's_sign": {"agree": 5, "disagree": 0}, "on_each_pair's_order": {"agree": 9, "disagree": 0, "too_close_to_tell": 1}, "mean_difference": -0.126, "mean_absolute_difference_as_percent_of_the_mean_size": 1.1, "mean_absolute_difference_in_changes_between_members_as_percent_of_their_mean_size": 17.1}, "CCSD(T) against ωB97M-V": {"on_each_member's_sign": {"agree": 5, "disagree": 0}, "on_each_pair's_order": {"agree": 9, "disagree": 0, "too_close_to_tell": 1}, "mean_difference": 0.05, "mean_absolute_difference_as_percent_of_the_mean_size": 0.4, "mean_absolute_difference_in_changes_between_members_as_percent_of_their_mean_size": 7.8}}}, {"quantity": "the adiabatic ionisation energy, in eV", "methods_and_checks": ["Single points in PySCF, in a triple-zeta basis with diffuse functions (quadruple zeta for CCSD(T)), on ωB97X-D3(BJ) structures, with a shared spin–orbit shift and, unless the value is vertical, zero-point energy. A member may never have been made. Each ion has the lowest form that any start reached. Other isomers weren't searched for, and may lie lower. The check that follows covers only the members that are marked as within it. On 23 measured adiabatic ionisation energies of transition metals' compounds (small oxides, carbonyls, Cp compounds and three monofluorides), ωB97M-V is off by a mean of 0.22 eV (2.9%), which passes the limit of 5% that was set beforehand, as do its trends."], "members": [{"member": "HfCl4", "ωB97M-V": 11.42, "PBE0-D3(BJ)": 11.23, "r²SCAN-D4": 11.2, "B2GP-PLYP-D3(BJ)": 11.41, "CCSD(T)": 11.51}, {"member": "HfCl3Br", "ωB97M-V": 10.88, "PBE0-D3(BJ)": 10.74, "r²SCAN-D4": 10.74, "B2GP-PLYP-D3(BJ)": 10.9, "CCSD(T)": 10.99}, {"member": "HfCl2Br2", "ωB97M-V": 10.55, "PBE0-D3(BJ)": 10.4, "r²SCAN-D4": 10.4, "B2GP-PLYP-D3(BJ)": 10.55, "CCSD(T)": 10.65}, {"member": "HfClBr3", "ωB97M-V": 10.5, "PBE0-D3(BJ)": 10.34, "r²SCAN-D4": 10.35, "B2GP-PLYP-D3(BJ)": 10.49, "CCSD(T)": 10.59}, {"member": "HfBr4", "ωB97M-V": 10.46, "PBE0-D3(BJ)": 10.29, "r²SCAN-D4": 10.29, "B2GP-PLYP-D3(BJ)": 10.44, "CCSD(T)": 10.54}], "agreement": {"margin": 0.05, "all methods": {"on_each_member's_sign": {"agree": 5, "disagree": 0}, "on_each_pair's_order": {"agree": 8, "disagree": 0, "too_close_to_tell": 2}}, "PBE0-D3(BJ) against ωB97M-V": {"on_each_member's_sign": {"agree": 5, "disagree": 0}, "on_each_pair's_order": {"agree": 8, "disagree": 0, "too_close_to_tell": 2}, "mean_difference": -0.162, "mean_absolute_difference_as_percent_of_the_mean_size": 1.5, "mean_absolute_difference_in_changes_between_members_as_percent_of_their_mean_size": 5.2}, "r²SCAN-D4 against ωB97M-V": {"on_each_member's_sign": {"agree": 5, "disagree": 0}, "on_each_pair's_order": {"agree": 8, "disagree": 0, "too_close_to_tell": 2}, "mean_difference": -0.166, "mean_absolute_difference_as_percent_of_the_mean_size": 1.5, "mean_absolute_difference_in_changes_between_members_as_percent_of_their_mean_size": 7.8}, "B2GP-PLYP-D3(BJ) against ωB97M-V": {"on_each_member's_sign": {"agree": 5, "disagree": 0}, "on_each_pair's_order": {"agree": 8, "disagree": 0, "too_close_to_tell": 2}, "mean_difference": -0.004, "mean_absolute_difference_as_percent_of_the_mean_size": 0.1, "mean_absolute_difference_in_changes_between_members_as_percent_of_their_mean_size": 3.9}, "CCSD(T) against ωB97M-V": {"on_each_member's_sign": {"agree": 5, "disagree": 0}, "on_each_pair's_order": {"agree": 8, "disagree": 0, "too_close_to_tell": 2}, "mean_difference": 0.094, "mean_absolute_difference_as_percent_of_the_mean_size": 0.9, "mean_absolute_difference_in_changes_between_members_as_percent_of_their_mean_size": 3.0}}}, {"quantity": "the adiabatic electron affinity, in eV", "methods_and_checks": ["Single points in PySCF, in a triple-zeta basis with diffuse functions (quadruple zeta for CCSD(T)), on ωB97X-D3(BJ) structures, with a shared spin–orbit shift and, unless the value is vertical, zero-point energy. A member may never have been made. Each ion has the lowest form that any start reached. Other isomers weren't searched for, and may lie lower. The check that follows covers only the members that are marked as within it. On 36 measured adiabatic electron affinities of transition metals' compounds (mostly oxides and carbonyls, with only two halides), ωB97M-V is off by a mean of 0.20 eV (9.8%), which passes the limit of 12% that was set beforehand, as do its trends."], "members": [{"member": "HfCl4", "ωB97M-V": 1.18, "PBE0-D3(BJ)": 1.12, "r²SCAN-D4": 1.12, "B2GP-PLYP-D3(BJ)": 1.07, "CCSD(T)": 1.14}, {"member": "HfCl3Br", "ωB97M-V": 1.23, "PBE0-D3(BJ)": 1.17, "r²SCAN-D4": 1.16, "B2GP-PLYP-D3(BJ)": 1.11, "CCSD(T)": 1.18}, {"member": "HfCl2Br2", "ωB97M-V": 1.28, "PBE0-D3(BJ)": 1.21, "r²SCAN-D4": 1.2, "B2GP-PLYP-D3(BJ)": 1.14, "CCSD(T)": 1.22}, {"member": "HfClBr3", "ωB97M-V": 1.33, "PBE0-D3(BJ)": 1.25, "r²SCAN-D4": 1.24, "B2GP-PLYP-D3(BJ)": 1.17, "CCSD(T)": 1.27}, {"member": "HfBr4", "ωB97M-V": 1.38, "PBE0-D3(BJ)": 1.29, "r²SCAN-D4": 1.28, "B2GP-PLYP-D3(BJ)": 1.2, "CCSD(T)": 1.3}], "agreement": {"margin": 0.05, "all methods": {"on_each_member's_sign": {"agree": 5, "disagree": 0}, "on_each_pair's_order": {"agree": 6, "disagree": 0, "too_close_to_tell": 4}}, "PBE0-D3(BJ) against ωB97M-V": {"on_each_member's_sign": {"agree": 5, "disagree": 0}, "on_each_pair's_order": {"agree": 6, "disagree": 0, "too_close_to_tell": 4}, "mean_difference": -0.072, "mean_absolute_difference_as_percent_of_the_mean_size": 5.6, "mean_absolute_difference_in_changes_between_members_as_percent_of_their_mean_size": 16.0}, "r²SCAN-D4 against ωB97M-V": {"on_each_member's_sign": {"agree": 5, "disagree": 0}, "on_each_pair's_order": {"agree": 6, "disagree": 0, "too_close_to_tell": 4}, "mean_difference": -0.08, "mean_absolute_difference_as_percent_of_the_mean_size": 6.2, "mean_absolute_difference_in_changes_between_members_as_percent_of_their_mean_size": 20.0}, "B2GP-PLYP-D3(BJ) against ωB97M-V": {"on_each_member's_sign": {"agree": 5, "disagree": 0}, "on_each_pair's_order": {"agree": 6, "disagree": 0, "too_close_to_tell": 4}, "mean_difference": -0.142, "mean_absolute_difference_as_percent_of_the_mean_size": 11.1, "mean_absolute_difference_in_changes_between_members_as_percent_of_their_mean_size": 36.0}, "CCSD(T) against ωB97M-V": {"on_each_member's_sign": {"agree": 5, "disagree": 0}, "on_each_pair's_order": {"agree": 6, "disagree": 0, "too_close_to_tell": 4}, "mean_difference": -0.058, "mean_absolute_difference_as_percent_of_the_mean_size": 4.5, "mean_absolute_difference_in_changes_between_members_as_percent_of_their_mean_size": 18.0}}}, {"quantity": "the peak of the total cross section for ionisation by electrons, in Å²", "methods_and_checks": ["The binary-encounter-Bethe (BEB) model, on PySCF's Hartree–Fock orbitals with its threshold moved to DFT's ionisation energy, or on G₀W₀'s levels from ωB97X-D3(BJ). Both have core potentials beyond Ne. On 1 measured peak cross section of a transition metal's compound, BEB on Hartree–Fock's levels is off by 0.30 Å² (2.0%), but that is too few to judge."], "members": [{"member": "HfCl4", "BEB on Hartree–Fock's levels": 15.4, "BEB on G₀W₀'s levels": 17.0}, {"member": "HfCl3Br", "BEB on Hartree–Fock's levels": 16.0, "BEB on G₀W₀'s levels": 17.9}, {"member": "HfCl2Br2", "BEB on Hartree–Fock's levels": 16.6, "BEB on G₀W₀'s levels": 18.8}, {"member": "HfClBr3", "BEB on Hartree–Fock's levels": 17.5, "BEB on G₀W₀'s levels": 19.7}, {"member": "HfBr4", "BEB on Hartree–Fock's levels": 18.7, "BEB on G₀W₀'s levels": 20.7}], "agreement": {"BEB on G₀W₀'s levels against BEB on Hartree–Fock's levels": {"on_each_member's_sign": {"agree": 5, "disagree": 0}, "on_each_pair's_order": {"agree": 10, "disagree": 0}, "mean_difference": 1.98, "mean_absolute_difference_as_percent_of_the_mean_size": 11.8, "mean_absolute_difference_in_changes_between_members_as_percent_of_their_mean_size": 18.5}}}, {"quantity": "the mean static electronic polarisability, in Å³", "methods_and_checks": ["ωB97M-V without its VV10 term, in PySCF, with all electrons in x2c-TZVPPall and diffuse functions. The polarisability is the electronic part alone, from the dipole in small static fields. The check that follows covers only the members that are marked as within it. On 16 measured polarisabilities (of hydrides, halides, three metallocenes and OsO4), ωB97M-V is off by a mean of 0.31 Å³ (3.6%), which passes the limit of 6% that was set beforehand, as do its trends."], "members": [{"member": "HfCl4", "ωB97M-V": 13.9}, {"member": "HfCl3Br", "ωB97M-V": 15.0}, {"member": "HfCl2Br2", "ωB97M-V": 16.2}, {"member": "HfClBr3", "ωB97M-V": 17.3}, {"member": "HfBr4", "ωB97M-V": 18.5}]}]}